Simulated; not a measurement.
{"formula": "Fe3Al2Si3", "space_group": "P-1", "property": "point defect", "of": {"defect": "As on Si's site", "site": ["Si", "2i", 0.4582, 0.587, 0.6521]}, "method": {"name": "HSE06 supercell at one k-point, with the atoms held where r²SCAN left them after a search in PBEsol, and corrected for its size", "program": "VASP 6.6.1, with our DFT code for the band gap and the permittivities, and pydefect 0.10.1 for the correction", "known_error": "Twenty donors' levels were 0.13 eV from measured ones on average, but the eight deeper than 0.1 eV were 0.3 off and the worst 1.2."}, "notes": ["Charges from +3 to −1 were calculated, in a supercell of 80 atoms whose images lie 9.9 Å apart. There, at one mean-value k-point, away from Γ, VASP relaxed 15 defect structures with PBEsol, and then, with r²SCAN, the best at each charge that the defect held. A relaxation stops, often at its first step in the second functional, once it is predicted to gain under 4 meV more in the first or 8 meV in the second, and that gain is counted. One that runs out of steps may have up to 50 meV left. The size correction (after Kumagai and Oba) uses a static permittivity of 37 to 49 by axis, from our DFT code's perturbation theory with r²SCAN. That functional gives this crystal a direct gap of only 0.43 eV, so the permittivity is a rough one, from a coarse k-mesh that avoids the points of high symmetry. Of three sites it is on the one that is lowest at a charge of +1, by 0.22 and 0.36 eV in PBEsol. Its other charges were started only there, and on another site its levels may differ.", "HSE06 may make the gap of a non-magnetic compound of Fe far too wide, as it does pyrite's by over 1 eV, so levels may lie nearer one edge or both than is given.", "The remaining notes are on the crystal's structure and ground state.", "In an intermetallic compound, boride, carbide or silicide of a transition metal, the gap in r²SCAN can be too wide as well as too narrow."], "caution": "Some of these results are doubtful; see the notes after them.", "structure": {"cell": {"a": 4.561, "b": 6.27, "c": 7.392, "alpha": 101.84, "beta": 106.79, "gamma": 100.59}, "sites": [["Fe", "2i", 0.0392, 0.2913, 0.4143], ["Fe", "2i", 0.1345, 0.3181, 0.0569], ["Fe", "2i", 0.3645, 0.028, 0.2328], ["Al", "2i", 0.0505, 0.6443, 0.272], ["Al", "2i", 0.4135, 0.6749, 0.0511], ["Si", "2i", 0.1802, 0.9771, 0.8876], ["Si", "2i", 0.2752, 0.0411, 0.5322], ["Si", "2i", 0.4582, 0.587, 0.6521]], "relaxed_in": "r²SCAN", "starting_structure": "a measured one from the Crystallography Open Database"}, "values": {"host_band_gap_eV": 1.0, "stable_charges": null, "transition_levels": null}, "ground_state": {"method": "r²SCAN", "program": "our DFT code", "energy_above_hull_meV_per_atom": 0, "magnetic_order": "none"}, "notes_on_the_results": {"notes": ["VASP then ran HSE06 on two of the defect's structures and on the perfect cell, with the atoms held. Those are the states that were stable in r²SCAN or might become so, and the hybrid hasn't tested any other charge. The valence-band top is the perfect cell's highest level, moved by r²SCAN's step from its k-point to the true top, and the gap of 1.0 eV is HSE06's by our DFT code.", "In a hybrid, at least one of this crystal's defects came out stable throughout the gap with its spin spread over many atoms. So the host's own atoms probably take moments in any cell that has spin, which then lies far too low beside those that were run without it. No charge or level here is settled.", "The defect seems to be neutral at every Fermi level, with no level found in the gap. No positive state was found to be stable in the gap. No negative state was found to be stable in the gap.", "Counting from the valence-band top, the study from r²SCAN's energies, in the same gap, has (+1/0) not settled.", "At a charge of 0, with one unpaired electron, it has 5 Fe at 2.29 to 2.51 Å, 1 Si at 2.52 Å and 1 Al at 2.81 Å, where Si had 5 Fe at 2.28 to 2.50 Å, 1 Si at 2.46 Å and 1 Al at 2.77 Å.", "At a charge of 0, HSE06 leaves a force of 0.7 eV/Å, net of any in the perfect cell, on an atom, so that state might gain up to some tenths of an eV by relaxing.", "Not every starting structure settled in the search for a distortion that traps an electron at a charge of +1, so a lower state at a charge of 0 may have been missed.", "In our runs such a defect very seldom keeps an odd electron at every Fermi level, so another stable charge and its level may well have been missed. Only the nearest neighbours are listed, so longer bonds may be left out."]}, "run_times": {"this_property": ["Our DFT code, r²SCAN single point (16 atoms, 60 k-points): 6 s on 4 vCPUs (AMD EPYC).", "Our DFT code, HSE06 single point with band energies (16 atoms, 96 k-points, bands at 4 k-points): 4.7 min on 16 vCPUs (Intel Xeon).", "Our DFT code, r²SCAN single point with band energies (16 atoms, 112 k-points, bands at 4 k-points): 5 s on 16 vCPUs (AMD EPYC).", "Our DFT code, r²SCAN DFPT permittivity and Born charges with their ground state (16 atoms, 45 k-points): 81 s on 16 vCPUs (AMD EPYC).", "Our DFT code, r²SCAN DFPT Γ-point phonons with their ground state (16 atoms, 45 k-points): 42 s on 16 vCPUs (Intel Xeon).", "pydefect, finite-size charge corrections, 15 runs: 2 to 3 s each on 4 vCPUs, summing to 32 s.", "Its runs, timed or not, include those on the perfect crystal, and the semilocal search for the defect's structures."]}}